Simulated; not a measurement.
{"formula": "Bi2ZnZrO6", "space_group": "R3", "property": "point defect", "of": {"defect": "Sn on Bi's site", "site": ["Bi", "3a", 0, 0, 0.4999]}, "method": {"name": "DD-RSH-CAM supercell at one k-point, with the atoms held where r²SCAN left them after a search in PBEsol, and corrected for its size", "program": "VASP 6.6.1, with our DFT code for the band gap and the permittivities, and pydefect 0.10.1 for the correction", "known_error": "Seventeen donors' levels were 0.19 eV from measured ones on average, but the six deeper than 0.1 eV were 0.4 off and the worst 1.7."}, "notes": ["Only the nearest neighbours are listed, so longer bonds may be left out.", "The remaining notes are on the crystal's structure and ground state.", "With spin–orbit coupling a gap in r²SCAN is usually too narrow, so it needn't be nearer the real one than the gap without."], "values": {"host_band_gap_eV": 4.85, "stable_charges": [1, -1], "transition_levels": [{"charges": "+1/-1", "above_valence_band_eV": 2.95, "below_conduction_band_eV": 1.89}]}, "structure": {"cell": {"a": 5.761, "c": 14.417}, "sites": [["Bi", "3a", 0, 0, 0], ["Bi", "3a", 0, 0, 0.4999], ["Zn", "3a", 0, 0, 0.2215], ["Zr", "3a", 0, 0, 0.7154], ["O", "9b", 0.0991, 0.3549, 0.7763], ["O", "9b", 0.0974, 0.7345, 0.2766]], "relaxed_in": "r²SCAN", "starting_structure": "a calculated one from the Alexandria database"}, "ground_state": {"method": "r²SCAN", "program": "our DFT code", "energy_above_hull_meV_per_atom": 74, "magnetic_order": "none"}, "notes_on_the_results": {"notes": ["Charges from +1 to −1 were calculated, in a supercell of 60 atoms whose images lie 10.0 Å apart. There, at one mean-value k-point, away from Γ, VASP relaxed ten defect structures with PBEsol, and then, with r²SCAN, the best at each charge that the defect held. A relaxation stops, often at its first step in the second functional, once it is predicted to gain under 4 meV more in the first or 8 meV in the second, and that gain is counted. One that runs out of steps may have up to 50 meV left. The size correction (after Kumagai and Oba) uses a static permittivity of 26 to 39 by axis. Of two sites it is on the one that is lowest at a charge of −1, by 0.02 eV in PBEsol. Its other charges were started only there, and on another site its levels may differ.", "VASP then ran DD-RSH-CAM on three of the defect's structures and on the perfect cell, with the atoms held. Those are the states that were stable in r²SCAN or might become so, and the hybrid hasn't tested any other charge. The valence-band top is the perfect cell's highest level, moved by r²SCAN's step from its k-point to the true top, and the gap of 4.8 eV is DD-RSH-CAM's by our DFT code. These values leave out spin–orbit coupling, which narrows the ground state's gap by 0.44 eV. DD-RSH-CAM's share of exact exchange falls from 100% at short range to 18% at long range, which is the inverse of the crystal's electronic permittivity, and is half way between at 0.3 Å. Where a band edge is made of d levels whose shell isn't full, DD-RSH-CAM's gap can be far too wide: by 1 to 3 eV in the monoxides from MnO to NiO (Liu et al., 2020, J. Phys.: Condens. Matter 32, 015502). In our tests it is 0.7 eV too wide in TiO₂, whose shell is empty, and in LiCoO₂, whose cobalt has no moment, it is 6.5 eV where HSE06 gives 4.2.", "As the Fermi level rises through the gap, the defect's charge goes from +1 to −1. (+1/−1) lies 2.95 eV above the valence-band top and 1.89 eV below the conduction-band bottom. It takes more than one electron at once (negative U), and there the charge 0 lies 0.61 eV higher.", "Counting from the valence-band top, the study from r²SCAN's energies, in HSE06's gap of 4.3 eV, has (+1/−1) at 2.55 eV. That puts (+1/−1) 1.71 eV below HSE06's conduction-band bottom.", "At a charge of −1, it has 6 O at 2.27 to 2.70 Å, where Bi had 6 O at 2.25 to 2.57 Å. At a charge of +1, it has 6 O at 2.10 to 2.16 Å, where Bi had 6 O at 2.25 to 2.57 Å.", "The remaining notes are on the crystal's structure and ground state.", "Without spin–orbit coupling, a wide gap in r²SCAN of an oxide of Bi is typically within about 10% of the measured edge of absorption."]}, "run_times": {"this_property": ["Our DFT code, r²SCAN DFPT permittivity and Born charges with their ground state (10 atoms, 4×4×4 k-mesh, further k-points of its own for the field's response): 7 s on 16 vCPUs (AMD EPYC).", "Our DFT code, RPA@r²SCAN dielectric matrix at one q-point with its ground state (10 atoms, 4 k-points, 1,240 empty bands, 150 eV screening cutoff): 9 s on 16 vCPUs (AMD EPYC).", "Our DFT code, DD-RSH-CAM single point (10 atoms, 50 k-points): 24 s on 16 vCPUs (AMD EPYC).", "Our DFT code, DD-RSH-CAM's screened stand-in single point with band energies (10 atoms, 50 k-points, bands at 2 k-points): 58 s on 16 vCPUs (Intel Xeon).", "Our DFT code, r²SCAN single point (10 atoms, 4×4×4 k-mesh): 6 s on 4 vCPUs (AMD EPYC).", "Our DFT code, HSE06 single point with band energies (10 atoms, 50 k-points, bands at 2 k-points): 28 s on 16 vCPUs (Intel Xeon).", "Our DFT code, r²SCAN single point with band energies (10 atoms, 5×5×5 k-mesh, bands at 4 k-points): 9 s on 4 vCPUs (AMD EPYC).", "Our DFT code, r²SCAN DFPT Γ-point phonons, permittivity and Born charges with their ground state (10 atoms, 4×4×4 k-mesh, further k-points of its own for the field's response): 21 s on 16 vCPUs (AMD EPYC).", "pydefect, finite-size charge corrections, 11 runs: 2 to 3 s each on 4 vCPUs, summing to 26 s.", "Its runs, timed or not, include those on the perfect crystal, and the semilocal search for the defect's structures."]}}